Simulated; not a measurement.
{"formula": "MgAl2TeO6", "space_group": "C2/c", "property": "orbital make-up of the electronic states", "method": {"name": "r²SCAN, with Löwdin's projections of the states", "program": "our DFT code", "known_error": "In our tests on 61 crystals, our DFT code and VASP agreed within 0.05 eV on a centre and 1 point on a share nine times in ten, but another choice of orbitals often changes a share by 10 to 60% of itself, and typically moves a centre by 0.1 eV, or by 0.3 for an early metal's d and 0.7 for a metal's p."}, "notes": ["Our DFT code projects the states on free atoms' orbitals, made orthogonal by Löwdin's method, and our own script averages over energy, so counts and shares are approximate.", "A shell's centre is the mean energy of the middle 80% of its filled states, over all its element's atoms, and its marks are the means around their 10% and 90% points. Its count includes its share of the bonds, so a formally empty shell has one too.", "What a shell has below the lowest energy that is counted, as in the 2s bands of N, O and F, is left out, so its count can be short.", "Energies are from the valence-band top, and states are counted down to −12 eV, or −17 for Te 5s. A shell may have gaps between its marks, so its centre is a mean and needn't be a level. Weight in a distant band can pull a mark far out, and the centre too.", "The shares of the highest filled and the lowest empty state are means over any states that are degenerate with them. Those within 0.3 eV can differ, since a flatter band nearby can outweigh that state.", "The rest of the states lies in shells that aren't named, such as most elements' outer s, or in no orbital, as between the atoms. Most metals' empty p shells aren't projected on, so their neighbours' counts and shares take in part of that weight.", "These states are calculated without spin–orbit coupling, which would split Te 5p.", "The remaining notes are on the crystal's structure and ground state.", "The gap in r²SCAN is typically 20 to 30% too narrow, by our tests."], "values": {"filled_shells": {"Al 3p": {"electrons_per_atom": 0.7, "centre_eV": -3.99, "lower_mark_eV": -6.2, "upper_mark_eV": -1.9}, "Te 5s": {"electrons_per_atom": 1.5, "centre_eV": -8.37, "lower_mark_eV": -10.6, "upper_mark_eV": -0.2}, "Te 5p": {"electrons_per_atom": 1.8, "centre_eV": -5.03, "lower_mark_eV": -6.3, "upper_mark_eV": -1.4}, "O 2p": {"electrons_per_atom": 5.2, "centre_eV": -3.08, "lower_mark_eV": -5.8, "upper_mark_eV": -1.1}}, "shares_within_0.3_eV_of_the_valence_band_top_percent": {"O 2p": 73, "Te 5s": 15, "Te 5p": 8, "Al 3p": 1, "the rest": 3}, "shares_within_0.3_eV_of_the_conduction_band_bottom_percent": {"Te 5p": 57, "O 2p": 24, "Al 3p": 3, "the rest": 17}, "shares_of_the_highest_filled_state_percent": {"O 2p": 72, "Te 5s": 16, "Te 5p": 9, "Al 3p": 1, "the rest": 2}, "shares_of_the_lowest_empty_state_percent": {"Te 5p": 57, "O 2p": 21, "Al 3p": 2, "the rest": 21}}, "structure": {"cell": {"a": 10.083, "b": 8.618, "c": 5.475, "beta": 104.35}, "sites": [["Mg", "4e", 0, 0.0938, 0.25], ["Al", "8f", 0.2089, 0.405, 0.2597], ["Te", "4e", 0, 0.7186, 0.25], ["O", "8f", 0.1047, 0.1087, 0.6469], ["O", "8f", 0.1198, 0.2398, 0.1125], ["O", "8f", 0.1653, 0.4454, 0.54]], "relaxed_in": "r²SCAN", "starting_structure": "a calculated one from the Alexandria database"}, "ground_state": {"method": "r²SCAN", "program": "our DFT code", "energy_above_hull_meV_per_atom": 72, "magnetic_order": "none"}, "run_times": {"this_property": ["Our DFT code, r²SCAN single point with density of states (20 atoms, 80 k-points, 891-point k-mesh for the density of states): 23 s on 16 vCPUs (AMD EPYC)."]}}